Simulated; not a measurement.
{"formula": "SrCoF6", "space_group": "C2/m", "property": "orbital make-up of the electronic states", "method": {"name": "r²SCAN+U (U = 2.3 eV on Co), with Löwdin's projections of the states", "program": "our DFT code", "known_error": "In our tests on eleven compounds of Cr to Ni, VASP's U, which acts on other orbitals than our DFT code's, gave the d states 1 to 9 points more of the valence edge, in one made the lowest empty state another band's, and moved the d states' centre up by up to 0.4 eV and the anion's p down by up to 0.6 in the five where those were compared, while another choice of orbitals often changes a share by 10 to 60% of itself."}, "notes": ["Our DFT code projects the states on free atoms' orbitals, made orthogonal by Löwdin's method, and our own script averages over energy, so counts and shares are approximate.", "A shell's centre is the mean energy of the middle 80% of its filled states, over all its element's atoms, and its marks are the means around their 10% and 90% points. Its count includes its share of the bonds, so a formally empty shell has one too.", "What a shell has below the lowest energy that is counted, as in the 2s bands of N, O and F, is left out, so its count can be short.", "Energies are from the valence-band top, and states are counted down to −12 eV. A shell may have gaps between its marks, so its centre is a mean and needn't be a level. Weight in a distant band can pull a mark far out, and the centre too.", "The U lowers the filled states of the shell that it acts on and raises the empty ones, so these figures depend on its size.", "The shares of the highest filled and the lowest empty state are means over any states that are degenerate with them. Those within 0.3 eV can differ, since a flatter band nearby can outweigh that state.", "The rest of the states lies in shells that aren't named, such as most elements' outer s, or in no orbital, as between the atoms. Most metals' empty p shells aren't projected on, so their neighbours' counts and shares take in part of that weight.", "The empty d shell of Sr is projected on for the shares, and not for the counts.", "The d shell of Sr is wide enough to take in part of the neighbours' states, so its weight in the filled states can be too high.", "The remaining notes are on the crystal's structure and ground state.", "In our tests on five chlorides and bromides, the gap in r²SCAN with a U was up to 1.5 eV too narrow. We have tested no fluoride, whose gap may be several eV too narrow.", "r²SCAN+U can choose the wrong magnetic order, or give one to a crystal that really has none.", "With a U, an order of the d orbitals can distort a crystal far more than it really does."], "caution": "The crystal's structure or ground state is in some doubt; see the notes after the results.", "values": {"filled_shells": {"Co 3d": {"electrons_per_atom": 6.7, "centre_eV": -3.57, "lower_mark_eV": -5.4, "upper_mark_eV": -0.4}, "F 2p": {"electrons_per_atom": 5.6, "centre_eV": -2.21, "lower_mark_eV": -4.6, "upper_mark_eV": -0.7}}, "shares_within_0.3_eV_of_the_valence_band_top_percent": {"F 2p": 63, "Co 3d": 36, "the rest": 1}, "shares_within_0.3_eV_of_the_conduction_band_bottom_percent": {"Co 3d": 80, "F 2p": 19, "Sr 4d": 1}, "shares_of_the_highest_filled_state_percent": {"F 2p": 64, "Co 3d": 35, "Sr 4d": 1}, "shares_of_the_lowest_empty_state_percent": {"Co 3d": 81, "F 2p": 18, "Sr 4d": 1}}, "structure": {"cell": {"a": 6.077, "b": 7.145, "c": 4.614, "beta": 104.02}, "sites": [["Sr", "2a", 0, 0, 0], ["Co", "2d", 0, 0.5, 0.5], ["F", "4i", 0.2224, 0, 0.5705], ["F", "8j", 0.1037, 0.3272, 0.7767]], "relaxed_in": "r²SCAN+U (U = 2.3 eV on Co)", "starting_structure": "a calculated one, made by putting other elements into a structure from the Materials Project or the Crystallography Open Database and relaxing it with the learned potential PET-OMat"}, "ground_state": {"method": "r²SCAN+U", "program": "our DFT code", "energy_above_hull_meV_per_atom": 0, "magnetic_order": "antiferromagnetic"}, "notes_on_the_results": {"notes": ["The remaining notes are on the crystal's structure and ground state.", "The crystal's structure is within 0.1 Å of space group R-3m.", "The crystal's relaxation began in space group R-3m with 8 atoms in the primitive cell, and didn't keep that symmetry.", "The electrons with a U may settle in several states, and this is the lowest that a search found in this cell."]}, "run_times": {"this_property": ["Our DFT code, r²SCAN+U single point with density of states, 2 runs (16 atoms, 120 k-points, 960-point k-mesh for the density of states, spin-polarised): 1.9 to 4.3 min each on 16 vCPUs (AMD EPYC).", "Of these, the runs added for the analysis of the shells (methods run: r²SCAN+U) used 68 vCPU-minutes.", "Of these, the runs added for the analysis of the band edges (methods run: r²SCAN+U) used 30 vCPU-minutes.", "A calculation may also rest on runs that weren't added for it."]}}